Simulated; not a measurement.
{"formula": "LaInO3", "space_group": "Imma", "property": "Seebeck coefficient against doping and temperature", "of": {"carriers": "electrons"}, "method": {"name": "Boltzmann equation at a constant relaxation time, on HSE06's bands with spin–orbit coupling, as our own script fitted them to its levels and r²SCAN's", "program": "The DFT code and BoltzTraP2 26.3.1", "known_error": "In our only tests with gaps over 1 eV in r²SCAN, on three oxides and TiCoSb, whose gaps reach 2.2 eV, it fell short of all 14 measured coefficients, typically by a third."}, "notes": ["BoltzTraP2 interpolated the bands from 301 k-points that symmetry leaves distinct, and misses further points near the edges by about 1 meV.", "Each mass is that of one parabolic band with as many electrons and the same conductivity or Seebeck coefficient.", "The values without an axis are for grains of all orientations side by side.", "While one sign of carrier conducts, the coefficient depends on how the relaxation time changes with energy, and not on its length. The second set of values has scattering in proportion to the density of states, which in doped crystals missed measurements by more, nearly always falling short, and sometimes had the wrong sign.", "The highest power factor is sought among the dopings of 10¹⁷ to 10²¹ per cm³ that give the coefficient the carriers' own sign, and leave the Fermi level within 0.5 eV of the gap.", "Doping only moves the Fermi level in the static crystal's bands, which is crude at 10²¹ per cm³. Phonon drag and polarons are left out, and whether the crystal can be so doped or so heated isn't calculated.", "The remaining notes are on the crystal's structure and ground state.", "The gap in r²SCAN is typically 20 to 30% too narrow, by our tests."], "caution": "Some of these results are doubtful; see the notes after them.", "values": {"net_doping_per_cm3": [1e+18, 1e+19, 1e+20, 1e+21], "seebeck_coefficient_microvolt_per_K": {"300 K": [-385, -196, -60, null], "600 K": [-475, -280, -111, null], "900 K": [-528, -332, -150, null]}, "seebeck_coefficient_with_scattering_by_density_of_states_microvolt_per_K": {"300 K": [-338, -155, -38, null], "600 K": [-427, -235, -76, null], "900 K": [-479, -284, -109, null]}, "seebeck_coefficient_by_axis_microvolt_per_K": {"a": {"300 K": [-385, -196, -59, null], "600 K": [-475, -280, -110, null], "900 K": [-528, -331, -150, null]}, "b": {"300 K": [-386, -197, -59, null], "600 K": [-475, -280, -110, null], "900 K": [-528, -331, -150, null]}, "c": {"300 K": [-385, -196, -60, null], "600 K": [-476, -281, -112, null], "900 K": [-530, -333, -152, null]}}, "conductivity_over_relaxation_time_1e18_per_ohm_m_s": {"300 K": [0.066, 0.65, 6.3, null], "600 K": [0.064, 0.64, 6.2, null], "900 K": [0.062, 0.62, 6.1, null]}, "conductivity_over_relaxation_time_by_axis_1e18_per_ohm_m_s": {"a": {"300 K": [0.08, 0.79, 7.6, null], "600 K": [0.078, 0.78, 7.5, null], "900 K": [0.076, 0.75, 7.3, null]}, "b": {"300 K": [0.067, 0.67, 6.4, null], "600 K": [0.066, 0.65, 6.3, null], "900 K": [0.064, 0.64, 6.2, null]}, "c": {"300 K": [0.05, 0.5, 4.8, null], "600 K": [0.049, 0.49, 4.7, null], "900 K": [0.048, 0.48, 4.7, null]}}, "fermi_level_above_the_conduction_band_bottom_eV": {"300 K": [-0.05, 0.02, 0.17, null], "600 K": [-0.16, -0.03, 0.16, null], "900 K": [-0.28, -0.1, 0.14, null]}, "conductivity_mass_in_electron_masses": {"300 K": [0.43, 0.43, 0.45, null], "600 K": [0.44, 0.44, 0.46, null], "900 K": [0.45, 0.45, 0.47, null]}, "seebeck_mass_in_electron_masses": {"300 K": [0.43, 0.43, 0.44, null], "600 K": [0.43, 0.43, 0.44, null], "900 K": [0.44, 0.44, 0.44, null]}, "highest_power_factor_over_relaxation_time_1e10_W_per_m_K2_s": {"300 K": 2.8, "600 K": 7.7, "900 K": 14}, "doping_at_that_power_factor_per_cm3": {"300 K": 3e+19, "600 K": 7e+19, "900 K": 1e+20}, "seebeck_coefficient_at_that_power_factor_microvolt_per_K": {"300 K": -129, "600 K": -134, "900 K": -138}, "gap_of_these_bands_eV": 4.23}, "structure": {"cell": {"a": 5.817, "b": 8.357, "c": 5.814}, "sites": [["La", "4e", 0, 0.25, 0.4788], ["In", "4a", 0, 0, 0], ["O", "4e", 0, 0.25, 0.8807], ["O", "8g", 0.25, 0.0697, 0.25]], "relaxed_in": "r²SCAN", "starting_structure": "a calculated one from the Alexandria database"}, "ground_state": {"method": "r²SCAN", "program": "dft", "energy_above_hull_meV_per_atom": 31, "magnetic_order": "none"}, "notes_on_the_results": {"notes": ["The bands are r²SCAN's, corrected by a fit to HSE06's own levels at 56 k-points. Near the edges the fit misses a point that is left out of it by about 4 meV, on average.", "The bands have a gap of 4.23 eV, against a gap of 3.38 eV in r²SCAN with spin–orbit coupling. HSE06 places f bands only roughly, so these results would be unreliable if the narrow f bands of La lay near a band edge, which this calculation doesn't tell.", "Within 0.3 eV of their bottom, the conduction bands have minima at Γ (one valley).", "A null Seebeck coefficient at one doping is where the Fermi level would lie over 0.5 eV beyond the gap, which wasn't calculated.", "The remaining notes are on the crystal's structure and ground state.", "The crystal lies 31 meV per atom above another structure of this formula, a measured one (COD 2013696) in space group Pnma."]}, "run_times": {"this_property": ["r²SCAN+SOC single point with band energies, 4 runs (10 atoms, 72 k-points): from 14 s (bands at 17 k-points) to 42 s (bands at 143 k-points) on 16 vCPUs (Intel Xeon), summing to 2.1 min.", "r²SCAN+SOC single point with band energies (10 atoms, 72 k-points, bands at 8 k-points): 18 s on 4 vCPUs (Intel Xeon).", "Gaussian-process model of a hybrid's correction to the bands, 3 runs: 1 to 2 s each on 4 vCPUs (AMD EPYC), summing to 5 s.", "HSE06+SOC single point with band energies, 2 runs (10 atoms, 3×3×3 k-mesh, light settings): 91 s (bands at 20 k-points) and 2.3 min (bands at 28 k-points) on 16 vCPUs (Intel Xeon).", "BoltzTraP2, band interpolation and Boltzmann transport (10 atoms, 8 bands, 301 irreducible k-points): 6 s on 4 vCPUs (AMD EPYC).", "BoltzTraP2, band interpolation and search for valleys (10 atoms, 8 bands, 301 irreducible k-points): 4 s on 4 vCPUs (AMD EPYC).", "Together these used 97 vCPU-minutes."]}}